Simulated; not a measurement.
{"formula": "Cs2RuF6", "space_group": "I4/mmm", "property": "electric field gradients and quadrupole couplings", "method": {"name": "r²SCAN", "program": "dft", "known_error": "In our tests on 74 crystals, none a known magnet or with a U, 83 quadrupole couplings lay typically 10% from the measured ones, but small ones can be far off, and in four salts with nearly degenerate d orbitals Fe's Mössbauer splittings were mostly 1.6 to 3 times too large."}, "notes": ["The gradients are for atoms at rest. Vzz is the tensor's principal value of largest size. A coupling is the size of eQVzz/h, for the isotope's tabulated quadrupole moment Q (Stone, IAEA, INDC(NDS)-0833, 2021). A site's number counts its element's sites in the structure's order.", "The gradients are those of the magnetic state, whose order, uneven filling of the orbitals or slight distortion can give a site a gradient or an asymmetry that the structure's symmetry forbids. Where it makes a site's atoms differ, the largest is given. An NQR line leaves out the hyperfine field of that order, which would split it.", "The remaining notes are on the crystal's structure and ground state.", "r²SCAN can choose the wrong magnetic order, or give one to a crystal that really has none."], "caution": "The crystal's structure or ground state is in some doubt; see the notes after the results.", "structure": {"cell": {"a": 6.498, "c": 8.734}, "sites": [["Cs", "4d", 0, 0.5, 0.25], ["Ru", "2a", 0, 0, 0], ["F", "4e", 0, 0, 0.2166], ["F", "8h", 0.2119, 0.2119, 0]], "relaxed_in": "r²SCAN", "starting_structure": "a calculated one from the Alexandria database"}, "values": {"sites": {"Cs": {"Vzz_1e21_V_per_m2": -0.92, "asymmetry": 0.03, "Vzz_axis": "at 40° to its shortest bond (to F)", "isotope": "133Cs", "quadrupole_coupling_size_MHz": 0.077, "highest_NQR_line_MHz": 0.016}, "Ru": {"Vzz_1e21_V_per_m2": 22.8, "asymmetry": 0.15, "isotope": "101Ru", "quadrupole_coupling_size_MHz": 254, "highest_NQR_line_MHz": 75.8}, "F1": {"Vzz_1e21_V_per_m2": 11.4, "asymmetry": 0.02}, "F2": {"Vzz_1e21_V_per_m2": 13.1, "asymmetry": 0.39}}}, "ground_state": {"method": "r²SCAN", "program": "dft", "energy_above_hull_meV_per_atom": 0, "magnetic_order": "antiferromagnetic", "kind_of_order_is_decided_in_this_method": false}, "notes_on_the_results": {"notes": ["The remaining notes are on the crystal's structure and ground state.", "The crystal's relaxation began in space group Fm-3m with 9 atoms in the primitive cell, and didn't keep that symmetry.", "The magnetic order is undecided, since the lowest states are too close to rank with confidence.", "Without a U, the gap in r²SCAN of a compound with moments on an open d shell can be several times too narrow.", "The ground state leaves out spin–orbit coupling, which is strong on Ru, and can change or remove the moments, and with them the order and any gap."]}, "run_times": {"this_property": ["r²SCAN single point with electric field gradients (36 atoms, 72 k-points, spin-polarised): 44 s on 16 vCPUs (AMD EPYC)."]}}